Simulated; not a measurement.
{"formula": "Ag2CdSnTe3S", "space_group": "Cm", "property": "surface energy and band edges", "of": {"face": "(1 1 0)", "terminations": ["Cd, with Te at 0.66 Å beneath it as cut", "Te, with Ag at 0.86 Å beneath it as cut"]}, "method": {"name": "r²SCAN+rVV10 on a slab", "program": "dft"}, "notes": ["The cut breaks 4.6 Ag–Te (2.76 to 2.79 Å) and 4.6 Cd–Te (2.83 to 2.85 Å) bonds per nm², for the two new faces together.", "The slab's two sides differ, so its energy and stress are their means, and any pair of numbers is in the order of the terminations.", "The slab is bare and stoichiometric. A learned potential (PET-OMat) chose its cut.", "The values leave out spin–orbit coupling.", "The remaining notes are on the crystal's structure and ground state.", "The ground state's two gaps alone don't show whether spin–orbit coupling has inverted the bands.", "r²SCAN+rVV10 puts Cu's and Ag's filled d levels too high, so such a compound's gap is typically 0.6 to 1.1 eV too narrow, and can close."], "caution": "Some of these results are doubtful; see the notes after them.", "structure": {"cell": {"a": 8.717, "b": 8.92, "c": 7.634, "beta": 124.19}, "sites": [["Ag", "4b", 0, 0.2223, 0], ["Cd", "2a", 0.4851, 0, 0.4593], ["Sn", "2a", 0.0106, 0, 0.4704], ["Te", "2a", 0.6248, 0, 0.2001], ["Te", "4b", 0.1201, 0.2478, 0.7316], ["S", "2a", 0.1262, 0, 0.2415]], "relaxed_in": "r²SCAN+rVV10", "starting_structure": "a calculated one from the Open Quantum Materials Database", "slab": {"atoms": 64, "thickness_A": 22.4, "surface_cell": {"a": 7.73, "b": 11.6, "gamma": 77.5}}}, "values": {"mean_surface_energy_J_per_m2": null, "ionisation_energy_eV": null, "electron_affinity_eV": null}, "ground_state": {"method": "r²SCAN+rVV10", "program": "dft", "energy_above_hull_meV_per_atom": 53, "magnetic_order": "none"}, "notes_on_the_results": {"notes": ["As cut, the slab seems to have an electric field inside, from a polar cut or from charge that passes between its sides, and it wasn't relaxed. Another termination of this face needn't have one. Such a field tilts a slab's levels, and makes its energy depend on its thickness. So its figures are unreliable, and none is given as a value."], "on_the_method": {"known_error": "None applies, since it gives no value."}}, "run_times": {"this_property": ["The learned potential PET-OMat, first guess at the structure, which DFT may not use (8 atoms): 10 s on 4 vCPUs (Intel Xeon).", "The learned potential PET-OMat, screening and relaxations of candidate slabs, 4 runs (at most 128 atoms): from 61 s (1 face) to 5.6 min (13 faces) on 16 vCPUs, summing to 9.3 min.", "r²SCAN+rVV10 single point (24 atoms, 25 k-points, cell with vacuum): 4 s on one H100 GPU.", "r²SCAN+rVV10 single point, 4 runs (8 atoms): from 24 s (128 k-points) to 3.3 min (864 k-points) on 4 vCPUs, summing to 5.4 min.", "r²SCAN+rVV10 single point, 2 runs (32 atoms, cell with vacuum): 51 s (20 k-points) and 2.3 min (72 k-points) on 16 vCPUs (AMD EPYC).", "r²SCAN+rVV10 relaxation in a fixed cell, 12 runs (cell with vacuum): from 25 s (24 atoms, 12 k-points, 6 steps) to 7.2 min (64 atoms, 6 k-points, 11 steps) on 16 vCPUs, summing to 26 min.", "r²SCAN+rVV10 single point, 29 runs: from 9 s (24 atoms, 9 k-points, cell with vacuum) to 7.4 min (64 atoms, 35 k-points, cell with vacuum) on 16 vCPUs, summing to 66 min.", "r²SCAN+rVV10 single point (16 atoms, 72 k-points): 76 s on 4 vCPUs (Intel Xeon 6975P-C).", "r²SCAN+rVV10 single point with band energies, 4 runs (cell with vacuum): from 43 s (32 atoms, 20 k-points, bands at 20 k-points) to 2.2 min (64 atoms, 12 k-points, bands at 17 k-points) on 16 vCPUs (AMD EPYC), summing to 7.3 min.", "HSE06 single point with band energies, 2 runs (8 atoms, 75 k-points): 48 s (bands at 3 k-points) and 50 s (bands at 5 k-points) on 16 vCPUs (AMD EPYC).", "HSE06 single point (8 atoms, 75 k-points): 59 s on 16 vCPUs (Intel Xeon 6975P-C).", "r²SCAN+rVV10 single point with band energies (8 atoms, 75 k-points, bands at 1 k-point): 8 s on 4 vCPUs (AMD EPYC 9R45).", "HSE06 single point, 2 runs (24 atoms, 9 k-points, cell with vacuum): 2.8 to 3.2 min each on 16 vCPUs (Intel Xeon).", "Together these used 33 vCPU-hours and 4 s of an H100.", "These runs were for 8 cuts of its faces together."]}}